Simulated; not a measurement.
{"material": "amorphous SiO₂/largely crystalline HfO₂ with an oxide layer of 75% Ba and 25% Lu", "family": "dipole layers between amorphous silica and largely crystalline hafnia", "design": {"dopant": "Ba", "codopant": "Lu", "share": 25}, "added_cations_1e14_per_cm2": {"Ba": 5.44, "Lu": 1.81}, "method": "Learned potentials made this structure. NEP89 quenched the two films, and PET-MAD relaxed them, and then, with every mass set to 25 u, melted the middle of the stack at 5000 K, held it at 3200 K for 4.5 ps, cooled it to 1400 K in 9 ps and then to 100 K, and relaxed it. r²SCAN at 500 eV (PAW, Γ point, dipole correction) then relaxed it for up to 12 steps, towards 0.12 eV/Å. Atoms tagged 0 stayed where the potentials put them, and those tagged 2 moved as one body. The undoped stacks' and crystalline oxides' values were calculated beforehand in the DFT code, with the same PAW files. A threshold shift is the vacuum step of a blank, which is the same stack with a layer of HfO₂, less this stack's.", "check_against_measurements": "This method missed its check: for six elements, differences between mean shifts were 0.32 V off, where 0.25 was allowed and predicting no change gives 0.44. That supports a large change's direction, and not its size. The other quantities are unchecked. No measured shift was compared for Ba. No measured shift was compared for Lu.", "limits": "There is no silicon channel, gate metal or fixed charge, and the layer was put at the interface by hand. The potentials have no explicit long-range electrostatics. PET-MAD's energies favour large dipoles more than r²SCAN's do, so it probably exaggerates differences between layers. The slab's free faces can set its gap. The melt's height is fixed by an assumed volume for each oxide, which the added thickness mostly repeats.", "note": "This is one small glass. Its step scatters from glass to glass by 0.6 to 1.2 V, depending on the layer, so only the mean of many is a prediction. A state's shares are as the DFT code divides it among the atoms, and another division would give other shares.", "zero_of_the_shifts": "The blank only adds HfO₂ to HfO₂, which should shift nothing, yet its vacuum step lies 0.26 ± 0.05 V from that of the stack with no layer, for an unknown cause. So the zero of these shifts is unsure by about that much, and those from the blank were mostly more negative than the measured ones.", "threshold_shift_of_all_cells_V": {"mean": -1.091, "standard_error": 0.083, "cells": 128, "mean_from_the_stack_with_no_layer": -0.827}, "r2SCAN": {"vacuum_step_hafnia_less_silica_eV": 0.061, "slab_gap_eV": 4.156, "highest_filled_state_shares": {"O": 0.89, "Si": 0.0, "Hf": 0.02, "Ba": 0.01, "Lu": 0.08}, "lowest_empty_state_shares": {"O": 0.69, "Si": 0.18, "Hf": 0.02, "Ba": 0.1, "Lu": 0.01}, "threshold_shift_V": -1.891, "largest_force_left_eV_per_angstrom": 0.103, "dopants": {"Ba": {"effective_coordination_number": 5.05, "oxygen_bond_angstrom": 2.654, "share_of_its_oxygens_on_Si": 0.39, "share_of_its_oxygens_on_Hf": 0.61}, "Lu": {"effective_coordination_number": 5.1, "oxygen_bond_angstrom": 2.181, "share_of_its_oxygens_on_Si": 0.44, "share_of_its_oxygens_on_Hf": 0.44}}, "Si_O_Si_bridges": 44, "oxygens_on_one_Si": 8, "O_O_bonds": 0}, "structure_from_the_learned_potentials": {"cell_angstrom": [10.5, 10.5, 29.0], "elements": "O O Si O O Si O O O O Si Si O Si O O Si Si Si O Si O O O Si Si O O O O Si Si O O O O Si O O O O O Si O Si Si O Si O O O O Si O O O O O O O O Si O Si Si Si O O Si O O O O O Hf O O O O O O Hf Hf Hf Hf O Hf Hf O O O O O O O Hf O Hf O O O O O O Hf O Hf Hf O O Hf O Hf O O O O O Hf Hf Hf O O Hf O O O Hf O O O Hf Hf O O Hf O O O O Hf Hf O O Ba Lu Ba O O O O Lu Ba O O O Ba Ba O O Ba", "tags": "10011100110111100111001010010100011010000001010000110001011001111111010121122121211112211111222221211221122211222122111111112222111221221211222211111111111111111", "positions_angstrom": [[0.933, 10.184, 9.818], [4.109, 6.675, 7.186], [1.584, 4.051, 7.71], [6.273, 9.786, 11.969], [8.614, 6.629, 11.321], [1.19, 3.895, 10.626], [2.352, 7.379, 5.433], [8.678, 5.124, 7.327], [1.604, 10.334, 14.988], [8.719, 3.245, 9.385], [1.629, 8.667, 6.154], [10.08, 6.492, 10.808], [1.871, 0.585, 12.237], [1.217, 8.622, 9.352], [6.85, 2.588, 19.998], [1.655, 8.47, 7.78], [7.398, 9.168, 8.243], [2.04, 7.597, 11.954], [6.712, 0.127, 10.658], [1.828, 8.688, 13.105], [3.836, 0.393, 6.011], [2.869, 3.189, 7.242], [3.248, 6.624, 12.449], [0.127, 3.354, 7.545], [3.61, 5.007, 12.154], [7.943, 5.652, 5.963], [7.91, 9.407, 5.143], [2.358, 8.125, 10.447], [6.96, 10.434, 7.322], [10.498, 7.57, 9.631], [5.672, 6.67, 7.606], [6.789, 10.482, 5.702], [5.194, 10.15, 5.461], [2.183, 4.224, 11.893], [5.434, 0.491, 9.771], [5.534, 3.272, 6.368], [1.605, 0.928, 10.685], [0.074, 8.82, 5.666], [6.182, 8.06, 8.302], [6.534, 6.389, 6.275], [7.602, 4.289, 5.09], [2.514, 9.981, 5.76], [3.943, 3.288, 6.012], [4.871, 2.922, 9.07], [9.007, 8.393, 5.868], [5.828, 9.969, 13.614], [3.984, 0.674, 7.617], [2.973, 6.073, 6.18], [8.116, 2.613, 6.993], [3.692, 1.853, 5.258], [0.731, 2.326, 10.664], [1.984, 4.22, 9.266], [9.042, 3.619, 7.841], [3.614, 4.779, 5.358], [7.008, 1.477, 5.057], [4.374, 5.084, 10.684], [8.846, 6.849, 5.316], [10.445, 4.922, 10.521], [7.551, 1.46, 11.084], [8.65, 8.45, 7.467], [5.913, 5.393, 8.574], [4.303, 1.381, 9.046], [8.745, 3.325, 12.215], [8.0, 3.072, 10.831], [1.167, 10.188, 13.449], [5.414, 4.308, 9.7], [0.645, 6.774, 12.044], [6.652, 3.99, 10.703], [7.038, 2.917, 5.827], [7.67, 9.66, 9.751], [1.665, 5.462, 6.932], [6.881, 0.574, 14.159], [0.486, 6.036, 23.936], [9.323, 4.266, 18.175], [2.685, 4.294, 19.746], [8.126, 7.777, 21.928], [5.406, 0.782, 22.123], [1.588, 9.473, 19.57], [8.171, 2.525, 23.882], [1.5, 2.551, 20.136], [0.481, 2.536, 23.941], [5.138, 9.535, 18.388], [2.702, 7.868, 19.866], [0.131, 5.872, 18.144], [5.348, 6.04, 18.534], [0.479, 9.539, 23.943], [6.878, 4.277, 23.509], [8.178, 7.633, 19.761], [8.906, 9.542, 20.197], [3.838, 7.811, 18.214], [5.321, 9.449, 16.44], [5.551, 6.48, 16.55], [8.126, 4.274, 21.924], [8.171, 9.522, 23.888], [5.406, 4.282, 22.119], [1.628, 7.787, 23.514], [0.156, 0.784, 22.125], [2.561, 0.801, 19.702], [2.876, 7.793, 21.927], [4.018, 2.56, 20.241], [6.146, 8.426, 14.131], [8.126, 0.774, 21.929], [5.406, 7.785, 22.121], [9.362, 2.559, 20.274], [5.374, 2.599, 18.607], [0.154, 7.786, 22.127], [4.29, 2.532, 22.408], [6.877, 7.777, 23.512], [4.122, 9.527, 20.279], [4.037, 6.038, 20.255], [1.626, 0.787, 23.517], [8.176, 6.021, 23.882], [9.542, 2.531, 22.411], [6.821, 6.042, 19.984], [5.73, 2.53, 23.936], [2.922, 9.538, 23.887], [6.582, 0.459, 18.611], [9.093, 1.234, 18.038], [7.966, 4.339, 19.743], [6.969, 7.955, 15.98], [0.142, 2.59, 18.602], [7.924, 6.494, 15.007], [4.306, 10.295, 13.861], [8.12, 0.907, 19.795], [2.877, 4.285, 21.923], [2.927, 6.037, 23.878], [2.924, 2.54, 23.885], [9.544, 6.031, 22.41], [0.765, 6.486, 16.398], [1.554, 6.231, 19.558], [4.101, 4.288, 18.304], [9.54, 9.534, 22.414], [6.875, 0.777, 23.514], [6.577, 8.055, 18.506], [5.733, 6.03, 23.933], [4.294, 6.034, 22.405], [9.351, 5.951, 20.289], [0.156, 4.282, 22.125], [4.009, 0.835, 18.275], [1.379, 4.127, 18.129], [1.631, 4.284, 23.512], [4.289, 9.534, 22.412], [5.728, 9.53, 23.94], [2.877, 0.791, 21.93], [10.037, 5.477, 14.392], [8.664, 1.465, 13.377], [3.435, 1.402, 15.706], [10.096, 10.444, 13.268], [8.211, 9.456, 16.228], [9.31, 7.425, 18.163], [5.747, 2.215, 16.656], [7.501, 0.965, 16.387], [6.436, 4.317, 15.336], [1.398, 1.167, 17.984], [4.564, 4.581, 13.331], [8.583, 2.413, 15.194], [3.469, 7.957, 15.331], [0.085, 9.525, 17.158], [2.991, 1.318, 9.962], [6.566, 4.351, 18.189], [6.411, 6.881, 12.056]]}, "structure_after_r2SCAN": {"cell_angstrom": [10.5, 10.5, 29.0], "elements": "O O Si O O Si O O O O Si Si O Si O O Si Si Si O Si O O O Si Si O O O O Si Si O O O O Si O O O O O Si O Si Si O Si O O O O Si O O O O O O O O Si O Si Si Si O O Si O O O O O Hf O O O O O O Hf Hf Hf Hf O Hf Hf O O O O O O O Hf O Hf O O O O O O Hf O Hf Hf O O Hf O Hf O O O O O Hf Hf Hf O O Hf O O O Hf O O O Hf Hf O O Hf O O O O Hf Hf O O Ba Lu Ba O O O O Lu Ba O O O Ba Ba O O Ba", "tags": "10011100110111100111001010010100011010000001010000110001011001111111010121122121211112211111222221211221122211222122111111112222111221221211222211111111111111111", "positions_angstrom": [[0.911, 10.24, 9.742], [4.109, 6.675, 7.186], [1.584, 4.051, 7.71], [6.296, 9.82, 11.875], [8.552, 6.638, 11.182], [1.145, 3.942, 10.577], [2.352, 7.379, 5.433], [8.678, 5.124, 7.327], [1.632, 10.478, 14.849], [8.69, 3.286, 9.366], [1.629, 8.667, 6.154], [10.032, 6.542, 10.716], [1.848, 0.664, 12.149], [1.186, 8.67, 9.326], [6.813, 2.876, 19.681], [1.655, 8.47, 7.78], [7.398, 9.168, 8.243], [1.996, 7.631, 11.903], [6.741, 0.181, 10.601], [1.781, 8.748, 13.017], [3.836, 0.393, 6.011], [2.869, 3.189, 7.242], [3.188, 6.644, 12.41], [0.127, 3.354, 7.545], [3.539, 5.025, 12.13], [7.943, 5.652, 5.963], [7.91, 9.407, 5.143], [2.326, 8.159, 10.401], [6.96, 10.434, 7.322], [10.448, 7.646, 9.575], [5.672, 6.67, 7.606], [6.789, 10.482, 5.702], [5.194, 10.15, 5.461], [2.096, 4.262, 11.872], [5.455, 0.543, 9.726], [5.534, 3.272, 6.368], [1.575, 0.988, 10.603], [0.074, 8.82, 5.666], [6.182, 8.06, 8.302], [6.534, 6.389, 6.275], [7.602, 4.289, 5.09], [2.514, 9.981, 5.76], [3.943, 3.288, 6.012], [4.862, 2.958, 9.041], [9.007, 8.393, 5.868], [5.78, 10.108, 13.474], [3.984, 0.674, 7.617], [2.973, 6.073, 6.18], [8.116, 2.613, 6.993], [3.692, 1.853, 5.258], [0.685, 2.374, 10.572], [2.002, 4.242, 9.251], [9.042, 3.619, 7.841], [3.614, 4.779, 5.358], [7.008, 1.477, 5.057], [4.326, 5.098, 10.674], [8.846, 6.849, 5.316], [10.427, 4.987, 10.394], [7.572, 1.516, 11.031], [8.65, 8.45, 7.467], [5.913, 5.393, 8.574], [4.304, 1.42, 9.028], [8.776, 3.42, 12.151], [7.981, 3.133, 10.808], [1.15, 10.257, 13.343], [5.386, 4.334, 9.709], [0.592, 6.819, 11.958], [6.614, 4.011, 10.715], [7.038, 2.917, 5.827], [7.71, 9.709, 9.716], [1.665, 5.462, 6.932], [6.796, 0.773, 13.972], [0.441, 6.341, 23.612], [9.263, 4.555, 17.831], [2.624, 4.6, 19.429], [8.081, 8.082, 21.604], [5.361, 1.087, 21.799], [1.55, 9.771, 19.248], [8.126, 2.83, 23.558], [1.445, 2.855, 19.815], [0.436, 2.841, 23.618], [5.087, 9.836, 18.093], [2.664, 8.174, 19.559], [0.066, 6.166, 17.868], [5.3, 6.325, 18.255], [0.434, 9.844, 23.619], [6.833, 4.582, 23.185], [8.126, 7.922, 19.433], [8.88, 9.819, 19.862], [3.805, 8.111, 17.901], [5.387, 9.801, 16.168], [5.517, 6.72, 16.271], [8.081, 4.58, 21.6], [8.125, 9.827, 23.564], [5.36, 4.587, 21.795], [1.583, 8.092, 23.19], [0.111, 1.089, 21.802], [2.513, 1.11, 19.379], [2.831, 8.098, 21.603], [3.958, 2.856, 19.923], [6.101, 8.593, 14.033], [8.081, 1.079, 21.606], [5.36, 8.09, 21.797], [9.322, 2.874, 19.952], [5.315, 2.89, 18.325], [0.108, 8.092, 21.803], [4.245, 2.838, 22.085], [6.832, 8.082, 23.188], [4.074, 9.821, 19.967], [3.986, 6.342, 19.936], [1.581, 1.092, 23.193], [8.13, 6.326, 23.559], [9.496, 2.836, 22.087], [6.781, 6.334, 19.684], [5.684, 2.835, 23.612], [2.877, 9.843, 23.563], [6.551, 0.708, 18.365], [9.06, 1.494, 17.752], [7.926, 4.625, 19.427], [7.028, 8.151, 15.83], [0.095, 2.88, 18.276], [7.904, 6.707, 14.74], [4.248, 10.434, 13.592], [8.099, 1.198, 19.499], [2.832, 4.59, 21.599], [2.882, 6.342, 23.554], [2.879, 2.845, 23.561], [9.498, 6.336, 22.086], [0.756, 6.793, 16.147], [1.506, 6.547, 19.249], [4.045, 4.583, 17.994], [9.494, 9.839, 22.09], [6.83, 1.082, 23.19], [6.524, 8.332, 18.184], [5.688, 6.336, 23.609], [4.249, 6.339, 22.081], [9.324, 6.261, 19.938], [0.11, 4.587, 21.801], [3.968, 1.122, 17.964], [1.317, 4.44, 17.818], [1.586, 4.589, 23.188], [4.244, 9.839, 22.088], [5.683, 9.835, 23.616], [2.831, 1.096, 21.606], [10.03, 5.623, 14.248], [8.67, 1.539, 13.281], [3.469, 1.678, 15.313], [10.078, 10.472, 13.15], [8.231, 9.697, 15.909], [9.121, 7.639, 17.744], [5.698, 2.471, 16.393], [7.402, 1.124, 16.187], [6.468, 4.506, 15.17], [1.369, 1.481, 17.661], [4.437, 4.535, 13.321], [8.584, 2.554, 15.039], [3.447, 8.141, 15.21], [0.053, 9.8, 16.902], [2.974, 1.376, 9.908], [6.51, 4.635, 17.898], [6.436, 6.957, 12.154]]}, "run_times": ["melt and quench of 2 cells with the learned potential PET-MAD, 64 runs (161 atoms): 1,954 to 5,116 s each on 4 vCPUs (AMD EPYC, Intel Xeon).", "r²SCAN relaxation, 128 runs (161 atoms): 110 to 1,022 s each on 16 vCPUs (AMD EPYC, Intel Xeon).", "HSE06 single point, 4 runs (161 atoms): 421 to 685 s each on 16 vCPUs (AMD EPYC, Intel Xeon)."]}